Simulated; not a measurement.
{"material": "amorphous Sc₄₆Al₃₃La₂₁ oxide", "nominal_atomic_percent": {"Al": 13.2, "La": 8.4, "O": 60.0, "Sc": 18.4}, "how_its_cells_were_made": "The learned potential PET-MAD-S 1.6 cooled 6 melts of about 100 atoms (starting temperature 3600 to 3900 K) at 78 to 86 K/ps, with its pressure corrected to DFT's, to 45% of their starting temperature, and then to 300 K in a few ps. VASP, in r²SCAN+rVV10 without spin, then relaxed each glass's atoms and volume at 0 K. Springs kept the hot anions from pairing. So fast a quench leaves more disorder than a real glass has, and the composition may really crystallise or unmix.", "cell": "Number 5 of 6. One cell's values scatter about the glass's.", "atoms_in_the_cell": {"Al": 13, "La": 9, "O": 60, "Sc": 18}, "structure": {"method": "A learned potential's quench, last relaxed in r²SCAN+rVV10 by our DFT code.", "cubic_cell_side_angstrom": 11.0, "positions_angstrom": {"Al": [[9.57, 2.25, 2.13], [0.24, 4.29, 7.03], [10.9, 10.08, 5.81], [3.2, 7.14, 8.44], [10.15, 6.98, 5.62], [8.53, 4.94, 0.74], [0.72, 9.55, 2.75], [6.42, 6.46, 9.84], [8.48, 3.73, 5.99], [0.27, 8.68, 8.5], [3.93, 1.73, 9.98], [3.34, 7.5, 3.36], [8.06, 6.14, 3.72]], "La": [[0.6, 5.99, 2.39], [3.81, 4.92, 0.42], [5.05, 1.08, 1.9], [0.88, 1.81, 5.0], [2.84, 8.81, 0.42], [6.5, 3.3, 8.79], [5.91, 5.97, 6.2], [5.56, 9.4, 4.7], [4.94, 10.32, 8.11]], "O": [[2.33, 4.18, 2.06], [0.48, 1.42, 10.6], [10.2, 3.48, 5.87], [5.39, 6.69, 0.2], [6.03, 1.72, 3.94], [7.71, 7.57, 9.31], [10.06, 9.62, 7.55], [1.8, 3.5, 7.02], [10.32, 8.98, 1.7], [7.92, 4.65, 7.4], [4.97, 3.44, 7.02], [9.04, 9.91, 10.52], [9.9, 6.05, 0.59], [4.93, 0.26, 6.04], [7.58, 5.35, 2.19], [7.73, 4.78, 4.8], [10.66, 1.82, 8.13], [7.41, 10.64, 8.3], [8.79, 7.13, 6.73], [1.19, 0.01, 6.64], [0.91, 9.81, 9.7], [4.0, 8.44, 9.3], [10.43, 7.35, 9.32], [9.72, 6.55, 3.96], [0.21, 8.35, 5.47], [5.49, 3.31, 1.64], [5.53, 5.68, 8.58], [7.58, 10.25, 3.83], [1.75, 7.98, 7.82], [10.49, 4.61, 8.66], [1.79, 8.13, 2.77], [6.69, 7.2, 4.03], [9.43, 0.61, 1.55], [3.63, 8.1, 4.99], [3.53, 6.21, 6.93], [1.53, 10.47, 1.46], [0.31, 5.92, 6.4], [6.76, 10.87, 1.08], [9.53, 0.32, 5.69], [4.13, 3.41, 9.58], [4.23, 6.12, 2.61], [9.2, 3.33, 0.79], [3.13, 0.76, 8.82], [0.21, 2.48, 2.71], [7.69, 8.09, 1.35], [8.41, 1.93, 9.45], [8.45, 2.52, 3.44], [7.66, 5.15, 10.2], [6.24, 8.55, 6.8], [5.58, 1.07, 9.91], [4.5, 8.71, 2.42], [2.17, 5.99, 4.22], [3.07, 2.47, 4.38], [0.84, 3.98, 10.89], [5.18, 4.25, 4.54], [1.78, 6.77, 0.49], [0.44, 10.57, 4.11], [7.72, 2.16, 6.41], [2.6, 5.7, 9.28], [3.26, 1.73, 0.58]], "Sc": [[3.37, 4.45, 3.72], [6.62, 3.65, 3.25], [10.82, 10.66, 0.32], [4.75, 2.22, 5.44], [1.46, 2.52, 1.13], [7.92, 1.03, 4.63], [8.97, 5.98, 8.45], [10.27, 2.85, 9.88], [1.99, 7.21, 5.88], [0.7, 5.77, 10.07], [3.38, 4.32, 7.89], [5.95, 7.25, 2.03], [1.19, 0.56, 8.54], [8.03, 8.8, 7.71], [9.2, 7.97, 0.07], [7.55, 0.3, 10.29], [8.3, 9.95, 2.02], [8.98, 0.91, 7.57]]}}, "density": {"method": "The volume that VASP's r²SCAN+rVV10 gave after the learned potential's quench.", "known_error": "It was 4% from the measured density (root mean square) in 45 oxide glasses and dense films.", "g_per_cm3": 4.2}, "thermal_conductivity": {"method": "Calculated by the harmonic theory of Allen and Feldman, in r²SCAN+rVV10 without spin, by our plane-wave PAW DFT code. That relaxed the cell's atoms again at its volume, to 0.003 eV/Å, and found its force constants by perturbation theory, at 500 eV and Γ. They were interpolated to 4×4×4 wavevectors, with the long-ranged forces of the Born charges. A mode's diffusivity sums its couplings to the others by the heat flux, and we gave that sum's delta function a Gaussian's standard deviation of 1.2 meV, which is four spacings of the lower half of the modes. The modes have Bose–Einstein statistics, and the structure is frozen at every temperature. Anharmonicity, the long free paths of sound waves, any electrons' heat and a film's interfaces are left out.", "known_error": "It usually reads low, and it failed its check on films. For about 55 bulk oxide glasses at room temperature, it gave a median 0.8 of the measured value, and 0.65 to 1.1 for eight in ten. About a quarter of those were measured as diffusivities, which we multiplied by our own heat capacities. For 19 oxide and nitride films the median was 0.8 too, but that range was 0.5 to 1.6, and it predicted the changes between one laboratory's films no better than assuming none. In–Zn and In–Ga–Zn oxides read 0.45 to 0.75, and no oxide of Hf or Zr could be checked. Other temperatures are nearly unchecked, and the cold values can be much lower still, as Si₃N₄'s was at 100 K.", "at_300_k_w_per_m_k": 0.955, "along_x_y_and_z_at_300_k_w_per_m_k": [0.953, 0.912, 0.999], "by_temperature_w_per_m_k": {"100 K": 0.426, "150 K": 0.631, "200 K": 0.779, "250 K": 0.882, "300 K": 0.955, "400 K": 1.04, "500 K": 1.09, "600 K": 1.12}}, "dielectric_response": {"method": "Perturbation theory in r²SCAN+rVV10 by our DFT code, on a shifted 2×2×2 mesh, with the ions' part from the harmonic modes at Γ. One soft mode can dominate that part in a cell.", "known_error": "These weren't themselves checked against measurements. In 356 oxide cells both constants were a median 2% above those of a method in VASP, whose static constant erred by about 25% against measured oxides. That one was 1.6 to 1.8 times too high for five of nine films with much La or Zr, and only 0.4 to 0.6 of the four highest measured constants, those of Nb₂O₅, SrTa₂O₆, LaLuO₃ and a bismuth borate.", "electronic_dielectric_constant": 3.69, "static_dielectric_constant": 15.6, "mean_born_charges_e": {"Al": 2.72, "La": 4.06, "O": -2.27, "Sc": 3.58}}, "run_times": ["r²SCAN+rVV10 relaxation, perturbation theory with a field and Allen–Feldman sums in our DFT code (100 atoms): 456 s on 16 vCPUs (AMD EPYC)."]}